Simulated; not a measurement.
{"formula": "Ga2Ge2O7", "space_group": "C2/m", "property": "electric field gradients and quadrupole couplings", "method": {"name": "r²SCAN", "program": "dft", "known_error": "In our tests on 74 crystals, 83 quadrupole couplings of various elements lay typically 10% from the measured ones, and within 25% four times in five, though small ones can be far off."}, "notes": ["The gradients are for atoms at rest. Vzz is the tensor's principal value of largest size. A coupling is the size of eQVzz/h, for the isotope's tabulated quadrupole moment Q (Stone, IAEA, INDC(NDS)-0833, 2021). A site's number counts its element's sites in the structure's order.", "The remaining notes are on the crystal's structure and ground state.", "The gap in r²SCAN is typically 20 to 30% too narrow, by our tests."], "caution": "Some of these results are doubtful; see the notes after them.", "values": {"sites": {"Ga": {"Vzz_1e21_V_per_m2": -3.52, "asymmetry": 0.61, "Vzz_axis": "at 37° to its shortest bond (to O)", "isotope": "69Ga", "quadrupole_coupling_size_MHz": 14.5, "highest_NQR_line_MHz": 7.7}, "Ge": {"Vzz_1e21_V_per_m2": 3.67, "asymmetry": 0.46, "isotope": "73Ge", "quadrupole_coupling_size_MHz": 17.4, "highest_NQR_line_MHz": 2.85}, "O1": {"Vzz_1e21_V_per_m2": 13.8, "asymmetry": 0.0, "isotope": "17O", "quadrupole_coupling_size_MHz": 8.55, "highest_NQR_line_MHz": 2.57}, "O2": {"Vzz_1e21_V_per_m2": 7.02, "asymmetry": 0.65, "isotope": "17O", "quadrupole_coupling_size_MHz": 4.35, "highest_NQR_line_MHz": 1.22}, "O3": {"Vzz_1e21_V_per_m2": -8.52, "asymmetry": 0.93, "isotope": "17O", "quadrupole_coupling_size_MHz": 5.27, "highest_NQR_line_MHz": 1.41}}}, "structure": {"cell": {"a": 6.114, "b": 8.454, "c": 4.888, "beta": 101.78}, "sites": [["Ga", "4g", 0, 0.309, 0], ["Ge", "4i", 0.2488, 0, 0.3944], ["O", "2c", 0, 0, 0.5], ["O", "4i", 0.4291, 0, 0.7354], ["O", "8j", 0.2362, 0.1771, 0.2017]], "relaxed_in": "r²SCAN", "starting_structure": "a calculated one from the Open Quantum Materials Database"}, "ground_state": {"method": "r²SCAN", "program": "dft", "energy_above_hull_meV_per_atom": 82, "magnetic_order": "none"}, "notes_on_the_results": {"notes": ["By Löwdin's projections, Ga's p orbital along the axis of Vzz holds 0.41 electrons, and the two across it 0.40 each on average. These counts move charge from anions to cations, so they compare only between sites with like neighbours, and to about 0.03 electron. In our tests an imbalance of under 0.2 electron followed the gradient poorly.", "Where the asymmetry is near 1, Vzz's sign and axis say little.", "The remaining notes are on the crystal's structure and ground state.", "Another structure of this formula, one built by analogy in space group C2/c, lies 47 meV per atom below the crystal."]}, "run_times": {"this_property": ["r²SCAN single point with electric field gradients (11 atoms, 324 k-points): 17 s on 4 vCPUs (AMD EPYC).", "r²SCAN single point (11 atoms, 324 k-points): 20 s on 4 vCPUs (AMD EPYC).", "Together these used 2.5 vCPU-minutes."]}}